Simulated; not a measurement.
{"formula": "Na2Mo2O7", "space_group": "Cmce", "property": "electric field gradients and quadrupole couplings", "method": {"name": "r²SCAN", "program": "dft", "known_error": "In our tests on 74 crystals, 83 quadrupole couplings of various elements lay typically 10% from the measured ones, and within 25% four times in five, though small ones can be far off."}, "notes": ["The gradients are for atoms at rest. Vzz is the tensor's principal value of largest size. A coupling is the size of eQVzz/h, for the isotope's tabulated quadrupole moment Q (Stone, IAEA, INDC(NDS)-0833, 2021). A site's number counts its element's sites in the structure's order.", "The remaining notes are on the crystal's structure and ground state.", "In a wide-gap oxide of Ti, V, Nb, Ta, Mo or W, the gap in r²SCAN is typically 0 to 15% below the measured edge of absorption, by our tests."], "caution": "Some of these results are doubtful; see the notes after them.", "structure": {"cell": {"a": 7.178, "b": 11.849, "c": 14.745}, "sites": [["Na", "8d", 0.2475, 0, 0], ["Na", "8f", 0, 0.1775, 0.1552], ["Mo", "8e", 0.25, 0.416, 0.25], ["Mo", "8f", 0, 0.2473, 0.9159], ["O", "8f", 0, 0.1243, 0.7184], ["O", "8f", 0, 0.1233, 0.4714], ["O", "8f", 0, 0.1394, 0.9981], ["O", "16g", 0.2001, 0.0063, 0.1619], ["O", "16g", 0.2015, 0.2334, 0.8455]], "relaxed_in": "r²SCAN", "starting_structure": "a calculated one from the Materials Project"}, "values": {"sites": {"Na1": {"Vzz_1e21_V_per_m2": 0.61, "asymmetry": 0.68, "Vzz_axis": "at 67° to its shortest bond (to O)", "isotope": "23Na", "quadrupole_coupling_size_MHz": 1.54, "highest_NQR_line_MHz": 0.829}, "Na2": {"Vzz_1e21_V_per_m2": 1.02, "asymmetry": 0.27, "Vzz_axis": "at 33° to its shortest bond (to O)", "isotope": "23Na", "quadrupole_coupling_size_MHz": 2.57, "highest_NQR_line_MHz": 1.3}, "Mo1": {"Vzz_1e21_V_per_m2": 7.33, "asymmetry": 0.9, "isotope": "95Mo", "quadrupole_coupling_size_MHz": 3.9, "highest_NQR_line_MHz": 1.05}, "Mo2": {"Vzz_1e21_V_per_m2": -2.64, "asymmetry": 0.49, "isotope": "95Mo", "quadrupole_coupling_size_MHz": 1.41, "highest_NQR_line_MHz": 0.404}, "O1": {"Vzz_1e21_V_per_m2": 5.98, "asymmetry": 0.05, "isotope": "17O", "quadrupole_coupling_size_MHz": 3.7, "highest_NQR_line_MHz": 1.11}, "O2": {"Vzz_1e21_V_per_m2": -1.41, "asymmetry": 0.77, "isotope": "17O", "quadrupole_coupling_size_MHz": 0.871, "highest_NQR_line_MHz": 0.239}, "O3": {"Vzz_1e21_V_per_m2": -2.15, "asymmetry": 0.39, "isotope": "17O", "quadrupole_coupling_size_MHz": 1.33, "highest_NQR_line_MHz": 0.388}, "O4": {"Vzz_1e21_V_per_m2": 2.8, "asymmetry": 0.23, "isotope": "17O", "quadrupole_coupling_size_MHz": 1.73, "highest_NQR_line_MHz": 0.514}, "O5": {"Vzz_1e21_V_per_m2": 3.34, "asymmetry": 0.2, "isotope": "17O", "quadrupole_coupling_size_MHz": 2.06, "highest_NQR_line_MHz": 0.615}}}, "ground_state": {"method": "r²SCAN", "program": "dft", "energy_above_hull_meV_per_atom": 0, "magnetic_order": "none"}, "notes_on_the_results": {"notes": ["Where the asymmetry is near 1, Vzz's sign and axis say little.", "The remaining notes are on the crystal's structure and ground state.", "Learned potentials relaxed some other structures of this formula and put them higher, and DFT didn't calculate them, so one may still be lower."]}, "run_times": {"this_property": ["r²SCAN single point with electric field gradients (44 atoms, 64 k-points): 20 s on 16 vCPUs (AMD EPYC)."]}}